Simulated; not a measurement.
{"formula": "La2Pd4AgAs3", "space_group": "P-4m2", "property": "Bader charges", "method": {"name": "r²SCAN, with Bader's analysis of the density", "program": "our DFT code", "known_error": "In our tests on over 100 crystals, our DFT code's and VASP's mean charges of an element differed by 0.01 e in the median, and by about 0.3 e at most, in perchlorates, where our DFT code's match a calculation with all the electrons."}, "notes": ["Sites are numbered by element in the order of the structure's list, and are given only where an element's atoms differ by 0.05 e or more.", "A Bader charge is not an oxidation state: in a salt it's usually smaller, and in an alloy it also counts how the atoms share the space.", "Our own script averages the atoms' charges, and gives any maximum of the density on a bond between two like atoms of a non-metal or metalloid to those atoms.", "Electrons between the atoms, as in an electride, count as an atom's unless the density has a maximum there."], "values": {"mean_charges_e": {"La": 1.66, "Pd": -0.45, "Ag": -0.09, "As": -0.47}, "charges_of_unlike_sites_e": {"Pd1": -0.38, "Pd2": -0.38, "Pd3": -0.53}, "mean_basin_volumes_Å3": {"La": 21.9, "Pd": 19.1, "Ag": 18.4, "As": 20.0}}, "structure": {"cell": {"a": 4.38, "c": 10.356}, "sites": [["La", "2g", 0, 0.5, 0.2406], ["Pd", "1a", 0, 0, 0], ["Pd", "1b", 0.5, 0.5, 0], ["Pd", "2g", 0, 0.5, 0.6351], ["Ag", "1c", 0.5, 0.5, 0.5], ["As", "1d", 0, 0, 0.5], ["As", "2g", 0, 0.5, 0.8693]], "relaxed_in": "r²SCAN", "starting_structure": "a calculated one from the Alexandria database"}, "ground_state": {"method": "r²SCAN", "program": "our DFT code", "energy_above_hull_meV_per_atom": 73, "magnetic_order": "none"}, "run_times": {"this_property": ["Our DFT code, r²SCAN single point with Bader charges (10 atoms, 432 k-points): 43 s on 4 vCPUs (AMD EPYC)."]}}